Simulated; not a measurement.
{"step": "AlH2(N(CH3)2)* → AlH2* + N(CH3)2*", "face": "Ni₂Al₃(10-11)", "about": "Part of a network of reactions for the thermal atomic layer deposition of Ni2Al3 on itself. The slab was cut from the crystal at rev-vdW-DF2's lattice (a = 4.023, c = 4.895 Å), and is 8.5 Å thick, with its lowest 56% of atoms held and Al outermost. In rev-vdW-DF2 it had the lowest surface energy of 27 endings of 9 low-index faces that aren't polar, each in its smallest cell, at chemical potentials midway between those of the film's equilibria with its two neighbouring solids. In rev-vdW-DF2's tests of this slab with Cl, CO and an adatom, a finer k-mesh than the energies' moved an energy of adsorption by up to 0.01 eV (0.9%), a wider cell (where the site was the same) by 0.01 eV (0.9%), and more held layers by 0.04 eV (2.9%), where the percentages are of those energies' mean size.", "method": "Plane-wave PAW DFT in our DFT code. rev-vdW-DF2 made the structures and vibrations, from starts that learned potentials proposed, and r²SCAN+rVV10, optB88-vdW and RPBE are single points on those structures. optB88-vdW is close kin to rev-vdW-DF2, so their agreement shows little, and RPBE has no dispersion, so it binds large fragments too weakly. A star marks what is adsorbed. Each fragment is alone in its cell on a clean face, where a film that grows is crowded and rough. Energies are electronic, with no zero-point energy unless they say so. The slab is Al60Ni30, with its lowest 50 atoms held, in a cell of 1.21 nm² by 25 Å, with a dipole correction. Its k-mesh is 2×2 shifted for structures and 3×3 for energies, which are extrapolated from a Gaussian smearing of 0.2 eV. Each energy had a search for lower electronic states. rev-vdW-DF2's also tested for a magnet, and the other methods have spin only where it found one. Wavenumbers are with the slab held still, so by the reduced mass the stretch of a bond to one of its atoms is too low, by up to about half where that atom is much the lighter. Reactants and products are each at their lowest found, and apart, from runs that aren't among those timed here. Free molecules and solids were relaxed in rev-vdW-DF2 too, in cells and meshes of their own, and each method has one cutoff for them and the slab. Atoms count as bonded within 1.22 times the sum of their covalent radii plus 0.1 Å, and hollows of different stacking aren't told apart.", "search": "The learned potential PET-MAD began 18 scans and 40 guesses with the bonds half made, and refined the lowest, which it also tried at 24 other places. Another learned potential climbed from 32 copies of the lowest tops. DFT tried 1 of the lowest paths, and a lower one may exist. Moves between sites and conformers are taken to be faster than the step. One calculator jumped between all these structures, which is the likely cause of any warning on its trajectory's energy.", "known_errors": ["Against 15 barriers of small molecules on Ru, Rh, Ir and NiAl, derived from measurements (three are those of functionals that match molecular beams, one of them RPBE), the mean absolute error was 0.41 eV (46% of the mean size) in rev-vdW-DF2, 0.50 (55%) in r²SCAN+rVV10, 0.35 (39%) in optB88-vdW and 0.16 (18%) in RPBE. On average rev-vdW-DF2 put the 7 from the gas 0.56 eV (77%) too low, the 5 splittings on the surface 0.29 eV (31%) too low and the 3 recombinations 0.28 eV (22%) too high. In rev-vdW-DF2, 29 differences between them of over 0.2 eV (0.87 on average) were 58% off, and 86% had the right sign. So rev-vdW-DF2 missed our pass mark (0.2 eV and 25%, with differences under 50% off and 85% right in sign). RPBE met it. Trends between faces are barely tested. No measured case had a halogen, a precursor or a large ligand, or was on Mo or a silicide.", "In all 26 whole reactions that were checked against tabulated enthalpies (of metal halides, carbonyls and RuO₄), all four methods put the way from the gaseous precursor to the film too far uphill, by a mean 1.6 to 1.9 eV a molecule (47% to 57% of the mean size). Their spread doesn't show this error, and how it's shared among the steps is unknown.", "A random 162 steps were searched again on PET-MAD alone, about three times as hard and from another seed. In rev-vdW-DF2 its top was over 0.1 eV lower (about 14% of a typical barrier) in 24, and that much higher in 11. Only 10 of the lower ones were converged saddles that lead to the products, and those were at most 0.5 eV lower.", "As a test of the program alone, VASP made r²SCAN+rVV10 single points on the same structures for 1099 steps of smaller fragments without spin. Its barriers differed from our DFT code's by a mean 0.004 eV (0.6% of their mean size), and by at most 0.03."], "outcome": "On the lowest proposed path DFT couldn't converge this step's saddle, so the barrier is only an estimate, which may be too high or too low. The top is no stationary point: DFT relaxed it with its reacting coordinates held where PET-MAD's path was highest, and with springs on any other bond within the adsorbate that was about to part. ", "reaction_energy_eV": {"rev-vdW-DF2": 0.06, "r²SCAN+rVV10": 0.04, "optB88-vdW": 0.14, "RPBE": 0.02, "range": "0.12 eV, of values near zero (0.10 eV without RPBE)", "signs": "too near zero to tell"}, "in_rev-vdW-DF2": {"apart": {"AlH2(N(CH3)2)*": "Al to 3 Al; N to 1 Al; H to 1 Al", "AlH2*": "Al to 4 Al; H to 1 Al (×2)", "N(CH3)2*": "N to 2 Al"}, "at_the_top": {"bonds_to_the_slab_Å": {"Al1–Al(s)": [2.61, 2.67, 2.68, 2.78], "N6–Al(s)": [1.92], "H12–Al(s)": [1.71]}, "own_bonds_Å": {"C2–N6": 1.46, "N6–C7": 1.46, "Al1–H11": 1.59, "Al1–H12": 1.82}, "bader_charge_e": -1.39, "bader_charges_e": {"Al1": 0.98, "C2": 0.31, "N6": -1.39, "C7": 0.32}, "work_function_eV": {"clean": 3.87, "with_it": 3.89}, "largest_move_of_a_slab_atom_Å": 0.45, "wavenumbers_cm-1": "123i 98 134 150 162 187 217 246 260 282 289 348 480 517 523 915 1023 1062 1069 1108 1112 1203 1376 1393 1399 1407 1414 1432 1452 1847 2858 2867 2912 2916 2919 2949"}}, "notes": ["No barrier was sought between the gas and its adsorbed state."], "run_times": ["a search for a fragment's poses with the learned potential PET-MAD (102 atoms): 526 s on 16 vCPUs (AMD EPYC).", "a search for a step's saddles with the learned potential PET-MAD (102 atoms): 1,389 s on 16 vCPUs (Intel Xeon).", "rev-vdW-DF2 search for a saddle and its ends in our DFT code, with the learned potential PET-MAD choosing the steps (102 atoms): 535 s on 16 vCPUs (AMD EPYC).", "rev-vdW-DF2 relaxation of a slab in our DFT code (90 atoms): 31 s on 16 vCPUs (AMD EPYC).", "rev-vdW-DF2 single point on a slab in our DFT code, with a search for lower electronic states, 3 runs (90 to 102 atoms): 43 to 650 s each on 16 vCPUs (Intel Xeon).", "r²SCAN+rVV10 single point on a slab in our DFT code, with a search for lower electronic states, 2 runs (90 to 102 atoms): 135 to 148 s each on 16 vCPUs (AMD EPYC).", "optB88-vdW single point on a slab in our DFT code, with a search for lower electronic states, 2 runs (90 to 102 atoms): 32 to 48 s each on 16 vCPUs (AMD EPYC).", "RPBE single point on a slab in our DFT code, with a search for lower electronic states, 2 runs (90 to 102 atoms): 39 to 42 s each on 16 vCPUs (AMD EPYC).", "searches for saddles and their ends with a learned potential, and not DFT (102 atoms): 34 s on one shared H100.", "rev-vdW-DF2 force constants of an adsorbate by finite differences in our DFT code, 2 runs (102 atoms): 684 to 909 s each on 16 vCPUs (Intel Xeon)."]}